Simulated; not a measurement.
{"material": "amorphous Y₀.₈Hf₀.₂O₁.₁₆N₀.₂₉ on GaN", "family": "amorphous insulators on GaN and silicon carbide", "design": {"channel": "GaN", "host": "Y", "guest": "Hf", "share": 0.2, "nitrogen": 0.2}, "what": "one cell of amorphous Y₀.₈Hf₀.₂O₁.₁₆N₀.₂₉", "formula": "Hf8Y32N12O46", "method": "Quenched from the melt with the learned potential PET-MAD, which also gave the vibrations, and relaxed with its cell in r²SCAN (our DFT code). The gap with vibrations is from one snapshot, so its difference from the gap at rest is noisy. A gap is at Γ. It passes over one filled level for every 20 anions, and up to as many empty ones that are spread over fewer than ten atoms. The optical permittivity is from r²SCAN in VASP.", "check_against_measurements": {"summary": "Barriers for holes were compared with 18 photoemission values from three groups, mostly of simple oxides on GaN. A change of insulator within one group's values was 0.63 eV off, against 1.03 eV for predicting no change, but among the metal oxides alone it was hardly better than predicting no change. Barriers for electrons failed the same check (1.6 eV off, no better than no change), and oxynitrides, the interface's own dipole and the other properties are unchecked.", "properties": {"barrier for holes": {"bar": "missed, with an error in a change of 0.63 eV, where 0.5 was allowed and predicting no change gives 1.03", "least_change_taken_as_resolved": "0.65 eV"}}, "failed": {"barrier for electrons": "an error in a change of 1.63 eV, against a bar of 0.50 and 1.60 for predicting no change"}}, "known_limit": "Against 12 measured cases on GaN and SiC, ten of this method's conduction edges were within about 0.8 eV, as often high as low. MgO's was about 3 eV too low, and that of an oxide of Al and Ti 1.5 eV too high. So a change in the barrier for electrons between insulators was no better than predicting none.", "caveats": ["By our own rule, a cell is partly crystallised if its cations' strongest Bragg peak is over half a perfect crystal's. Glassy ones have 0.15 to 0.4 of it, and some lie between.", "The hybrid's gaps of these glasses can miss those of real films by about 2 eV either way. Silica's is 9.9 eV against a measured 8.9 (Afanas'ev and Stesmans, 2000), and MgO's barriers on GaN are 2.3 eV for holes and 0.1 for electrons, against a measured 1.2 and 2.8 (Supardan and colleagues, 2019)."], "quench_ps": 13.8, "partly_crystallised": false, "density_g_cm3": 5.954, "optical_permittivity_zz": 4.458, "gap_ev": {"r2scan": 3.466, "hse06": 4.273, "dielectric_dependent_pbe0": 4.801, "dielectric_dependent_pbe0_with_vibrations": 4.536}, "cations": {"Hf": {"anions_around": 5.625, "median_bond_angstrom": 2.101}, "Y": {"anions_around": 6.344, "median_bond_angstrom": 2.31}}, "largest_force_left_ev_angstrom": 0.019, "structure_from_learned_potential": {"lattice_angstrom": [[11.367, 0.0, 0.0], [0.0, 11.367, 0.0], [0.0, 0.0, 11.367]], "sites_fractional": [["O", 0.5993, 0.967, 0.4856], ["O", 0.9294, 0.0069, 0.8416], ["O", 0.0522, 0.2136, 0.3576], ["N", 0.3921, 0.4456, 0.0696], ["Hf", 0.0493, 0.2911, 0.7667], ["Y", 0.9435, 0.8082, 0.4063], ["O", 0.4436, 0.6848, 0.2122], ["Hf", 0.5186, 0.852, 0.5883], ["Y", 0.6771, 0.6375, 0.7946], ["O", 0.1786, 0.4159, 0.2061], ["O", 0.3677, 0.154, 0.6687], ["Y", 0.1667, 0.4878, 0.5483], ["O", 0.8733, 0.9747, 0.5175], ["O", 0.1802, 0.1464, 0.1075], ["O", 0.7869, 0.9607, 0.0243], ["Hf", 0.7228, 0.6682, 0.5149], ["Y", 0.5008, 0.1294, 0.8027], ["O", 0.3219, 0.6609, 0.935], ["Y", 0.4713, 0.0434, 0.3647], ["Y", 0.8333, 0.3663, 0.0101], ["N", 0.8559, 0.25, 0.6756], ["O", 0.5407, 0.7222, 0.4492], ["Y", 0.3519, 0.0396, 0.0575], ["N", 0.6704, 0.776, 0.6538], ["Y", 0.1719, 0.7569, 0.0394], ["Y", 0.4565, 0.5689, 0.5302], ["Y", 0.6587, 0.9028, 0.8787], ["O", 0.1246, 0.7686, 0.4271], ["Hf", 0.5263, 0.3372, 0.0229], ["O", 0.6902, 0.7106, 0.1154], ["O", 0.1976, 0.6562, 0.2061], ["Y", 0.2895, 0.7832, 0.3319], ["Y", 0.1987, 0.7681, 0.6034], ["Hf", 0.0547, 0.5408, 0.2485], ["Y", 0.1156, 0.9753, 0.8145], ["Y", 0.9863, 0.6243, 0.7785], ["Y", 0.6275, 0.3375, 0.3184], ["N", 0.2541, 0.9185, 0.9491], ["Y", 0.8558, 0.87, 0.684], ["N", 0.6811, 0.2439, 0.9159], ["O", 0.0223, 0.4777, 0.4109], ["Y", 0.6731, 0.3756, 0.7602], ["Y", 0.2295, 0.3234, 0.0383], ["Y", 0.7, 0.1293, 0.5417], ["Y", 0.9803, 0.1334, 0.5213], ["O", 0.553, 0.7433, 0.9003], ["O", 0.7288, 0.5111, 0.3998], ["O", 0.5826, 0.2435, 0.6636], ["O", 0.3127, 0.1563, 0.4318], ["O", 0.396, 0.221, 0.9555], ["O", 0.7168, 0.0289, 0.7366], ["N", 0.5652, 0.1985, 0.4235], ["N", 0.1142, 0.1461, 0.6765], ["O", 0.183, 0.3807, 0.8578], ["O", 0.8151, 0.4973, 0.8455], ["Y", 0.5991, 0.7957, 0.2681], ["Hf", 0.2515, 0.0579, 0.5806], ["O", 0.7614, 0.7505, 0.358], ["O", 0.399, 0.7127, 0.6627], ["Y", 0.3429, 0.51, 0.2501], ["O", 0.575, 0.9732, 0.2208], ["N", 0.8148, 0.2692, 0.4202], ["O", 0.1207, 0.0097, 0.4611], ["O", 0.2561, 0.9235, 0.6962], ["Y", 0.9677, 0.075, 0.0474], ["Y", 0.6702, 0.0927, 0.1043], ["O", 0.1732, 0.6035, 0.7018], ["O", 0.344, 0.4368, 0.6268], ["O", 0.4647, 0.4304, 0.3889], ["O", 0.4991, 0.9416, 0.7431], ["O", 0.0287, 0.8951, 0.0889], ["O", 0.9446, 0.6855, 0.2284], ["O", 0.2895, 0.6036, 0.4411], ["N", 0.8918, 0.6874, 0.5683], ["O", 0.0164, 0.4355, 0.6616], ["O", 0.0451, 0.8148, 0.7259], ["Y", 0.1854, 0.0964, 0.3004], ["Y", 0.7779, 0.5783, 0.2278], ["O", 0.814, 0.7618, 0.8552], ["N", 0.963, 0.2385, 0.9153], ["O", 0.5317, 0.0154, 0.9707], ["N", 0.8445, 0.1906, 0.1501], ["Y", 0.3796, 0.8193, 0.8352], ["O", 0.315, 0.9599, 0.2379], ["Y", 0.5109, 0.6152, 0.0395], ["Y", 0.8624, 0.4252, 0.5318], ["Y", 0.3217, 0.5105, 0.8142], ["Hf", 0.9184, 0.2877, 0.2772], ["N", 0.9181, 0.4444, 0.1773], ["O", 0.6643, 0.5225, 0.6234], ["O", 0.6536, 0.4549, 0.1055], ["O", 0.5478, 0.2359, 0.1639], ["Hf", 0.8219, 0.1505, 0.818], ["O", 0.3598, 0.9052, 0.485], ["O", 0.0248, 0.6696, 0.9601], ["Y", 0.8804, 0.7826, 0.0435], ["Y", 0.4326, 0.2783, 0.5362], ["O", 0.536, 0.4811, 0.8628]]}, "structure_after_r2scan": {"lattice_angstrom": [[11.273, -0.099, -0.339], [-0.099, 11.387, -0.156], [-0.339, -0.156, 11.261]], "sites_fractional": [["O", 0.5915, 0.9573, 0.4735], ["O", 0.9322, 0.0123, 0.8558], ["O", 0.0369, 0.1716, 0.3259], ["N", 0.3855, 0.4467, 0.0506], ["Hf", 0.0452, 0.2929, 0.7571], ["Y", 0.955, 0.8041, 0.416], ["O", 0.4502, 0.6812, 0.2095], ["Hf", 0.5162, 0.8484, 0.5861], ["Y", 0.6819, 0.6407, 0.7985], ["O", 0.1743, 0.4179, 0.1969], ["O", 0.3626, 0.1549, 0.6574], ["Y", 0.1628, 0.5093, 0.545], ["O", 0.8607, 0.9711, 0.5214], ["O", 0.192, 0.1385, 0.1068], ["O", 0.7934, 0.9697, 0.038], ["Hf", 0.7278, 0.6651, 0.5187], ["Y", 0.5001, 0.131, 0.7982], ["O", 0.3327, 0.6721, 0.9415], ["Y", 0.454, 0.0354, 0.362], ["Y", 0.8383, 0.3739, 0.012], ["N", 0.8497, 0.2559, 0.6785], ["O", 0.5183, 0.722, 0.4412], ["Y", 0.3703, 0.0446, 0.0652], ["N", 0.6705, 0.7753, 0.6538], ["Y", 0.2016, 0.7713, 0.0542], ["Y", 0.46, 0.5613, 0.5349], ["Y", 0.6671, 0.9064, 0.8808], ["O", 0.1206, 0.7051, 0.4464], ["Hf", 0.5237, 0.3436, 0.0129], ["O", 0.6937, 0.7241, 0.1228], ["O", 0.2031, 0.6548, 0.208], ["Y", 0.3079, 0.7573, 0.3489], ["Y", 0.193, 0.7776, 0.6168], ["Hf", 0.062, 0.5472, 0.2573], ["Y", 0.1218, 0.9911, 0.8213], ["Y", 0.9894, 0.6357, 0.7873], ["Y", 0.6277, 0.3331, 0.3205], ["N", 0.264, 0.9255, 0.9516], ["Y", 0.856, 0.877, 0.6915], ["N", 0.6795, 0.2469, 0.9083], ["O", 0.0223, 0.4508, 0.4049], ["Y", 0.6702, 0.3783, 0.7547], ["Y", 0.2211, 0.3155, 0.0307], ["Y", 0.6935, 0.1258, 0.5405], ["Y", 0.972, 0.1208, 0.503], ["O", 0.5602, 0.7477, 0.899], ["O", 0.7338, 0.5087, 0.3991], ["O", 0.576, 0.2433, 0.6552], ["O", 0.2929, 0.1368, 0.4192], ["O", 0.3948, 0.2169, 0.9463], ["O", 0.7195, 0.0305, 0.7349], ["N", 0.5555, 0.1921, 0.4164], ["N", 0.1056, 0.1451, 0.6644], ["O", 0.1831, 0.3815, 0.8515], ["O", 0.821, 0.504, 0.8443], ["Y", 0.5997, 0.808, 0.2729], ["Hf", 0.2428, 0.0543, 0.5725], ["O", 0.7619, 0.7525, 0.3691], ["O", 0.3941, 0.7183, 0.6564], ["Y", 0.3491, 0.5021, 0.2405], ["O", 0.5539, 0.9813, 0.2078], ["N", 0.8205, 0.2617, 0.4169], ["O", 0.099, 0.9663, 0.4553], ["O", 0.2576, 0.9369, 0.7037], ["Y", 0.9671, 0.0911, 0.056], ["Y", 0.6703, 0.1008, 0.1067], ["O", 0.1744, 0.6161, 0.7151], ["O", 0.3392, 0.4406, 0.6254], ["O", 0.472, 0.4238, 0.3877], ["O", 0.5027, 0.9429, 0.7388], ["O", 0.0344, 0.9247, 0.1442], ["O", 0.9485, 0.6941, 0.2405], ["O", 0.2989, 0.5755, 0.4213], ["N", 0.8941, 0.6786, 0.5847], ["O", 0.0219, 0.438, 0.6583], ["O", 0.0465, 0.8285, 0.7316], ["Y", 0.1581, 0.0362, 0.2744], ["Y", 0.7767, 0.5841, 0.2298], ["O", 0.8197, 0.7697, 0.8645], ["N", 0.9754, 0.2462, 0.9171], ["O", 0.5375, 0.0178, 0.9646], ["N", 0.842, 0.2133, 0.1406], ["Y", 0.3857, 0.8272, 0.8372], ["O", 0.3088, 0.9217, 0.2294], ["Y", 0.5166, 0.6218, 0.0383], ["Y", 0.8629, 0.4216, 0.5363], ["Y", 0.3215, 0.5106, 0.8216], ["Hf", 0.9269, 0.2974, 0.2818], ["N", 0.9197, 0.4586, 0.1772], ["O", 0.6576, 0.5234, 0.621], ["O", 0.6512, 0.4643, 0.1035], ["O", 0.5471, 0.2429, 0.1545], ["Hf", 0.8225, 0.1578, 0.8203], ["O", 0.3461, 0.9036, 0.4903], ["O", 0.0377, 0.7029, 0.9717], ["Y", 0.8947, 0.7968, 0.0618], ["Y", 0.4204, 0.2749, 0.5224], ["O", 0.5377, 0.4829, 0.8597]]}, "run_times": ["r²SCAN and HSE06 on the channel's crystal in our DFT code (4 atoms): 11 s on 16 vCPUs (Intel Xeon).", "melt, quench and vibrations of the glass with PET-MAD, 6 runs (98 atoms): 1,075 to 2,296 s each on 4 vCPUs (AMD EPYC, Intel Xeon).", "r²SCAN relaxation of the glass in our DFT code, 6 runs (98 atoms): 139 to 633 s each on 16 vCPUs (Intel Xeon).", "levels of the glass in our DFT code, once with HSE06 and twice with dielectric-dependent PBE0, 6 runs (98 atoms): 383 to 895 s each on 16 vCPUs (Intel Xeon).", "melt and quench of the insulator on the channel with PET-MAD, 10 runs (282 atoms): 648 to 1,760 s each on 16 vCPUs (AMD EPYC, Intel Xeon).", "r²SCAN relaxation of the stack in our DFT code, 10 runs (372 atoms): 588 to 2,062 s each on 16 vCPUs (Intel Xeon)."]}